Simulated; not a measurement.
{"formula": "Sb2Se3", "space_group": "Pnma", "property": "sound speeds, the Debye temperature, and rough estimates of the thermal conductivity", "method": {"name": "Christoffel's equation for sound, starting from the crystal as relaxed in BEEF-vdW", "program": "VASP 6.6.1", "run_in": "BEEF-vdW", "by_quantity": ["Debye temperature, longitudinal speed of sound, transverse speed of sound: BEEF-vdW, from the elastic constants"], "in_general": "The elastic constants, from strained cells in the ground state's own method, give the speeds and the Debye temperature. Cahill's model gives the conductivity of a glass, and Slack's formula a rough one for the crystal, with no scattering calculated and the anharmonicity guessed from Poisson's ratio. In our test on 51 measured crystals, with r²SCAN's elastic constants, Slack's was typically off by a factor of 2.6, either way. The ground state's own program gives the stresses. Our own scripts fit the elastic constants to them, and apply the published formulas."}, "notes": ["Its strongest bonds join up in one direction at most, so the forces between its chains, molecules, ions or lone atoms set most of its speeds. Vibrations, which are left out, would soften those forces."], "caution": "Some of these results are doubtful; see the notes after them.", "structure": {"cell": {"a": 12.854, "b": 4.06, "c": 11.891}, "sites": [["Sb", "4c", 0.0399, 0.25, 0.1689], ["Sb", "4c", 0.3642, 0.25, 0.9619], ["Se", "4c", 0.0501, 0.25, 0.6289], ["Se", "4c", 0.204, 0.25, 0.3098], ["Se", "4c", 0.3713, 0.25, 0.5513]], "relaxed_in": "BEEF-vdW", "starting_structure": "a measured one from the Crystallography Open Database"}, "values": {"longitudinal_sound_speed_of_a_polycrystal_in_km/s": 2.12, "shear_sound_speed_of_a_polycrystal_in_km/s": 1.12, "Debye_mean_of_the_sound_speeds_in_km/s": 1.1, "highest_sound_speed_in_any_direction_in_km/s": 3.54, "lowest_sound_speed_in_any_direction_in_km/s": 0.37, "acoustic_impedance_of_a_polycrystal_in_MRayl": 10.9, "Debye_temperature_from_the_elastic_constants_in_K": 104, "least_lattice_thermal_conductivity_at_300_K_by_Cahill's_model_in_W/(m_K)": 0.24, "lattice_thermal_conductivity_at_300_K_by_Slack's_formula_in_W/(m_K)": 0.1}, "notes_on_the_results": {"notes": ["Sound, from the elastic constants by VASP's BEEF-vdW: in a polycrystal 2.12 km/s lengthwise and 1.12 in shear, from a bulk modulus of 14.6 GPa, a shear modulus of 6.4 GPa and a density of 5.14 g/cm³. Its acoustic impedance is 10.9 MRayl.", "The three waves' speeds in km/s are 1.54, 1.42 and 0.37 along a; 3.54, 1.75 and 0.37 along b; 2.18, 1.75 and 1.42 along c. Over all directions they range from 0.37 to 3.54.", "Debye temperature: 104 K, from a mean speed of 1.10 km/s, which is over the single crystal's directions and weights the slowest waves most.", "Cahill's model gives 0.24 W/(m K) at 300 K for the conductivity that its lattice would have as a glass, which is roughly the least that it could have.", "Slack's formula gives 0.14 W/(m K) at 300 K, for 20 atoms in the primitive cell and a Grüneisen parameter of 1.83, which is only guessed from Poisson's ratio, 0.31. No scattering of phonons was calculated. That is under the value for a glass, so one of the two estimates has failed here."]}, "run_times": {"this_calculation": ["The learned potential PET-OMat, finite-difference Hessian to precondition DFT's relaxation, 7 runs (20 atoms): 9 to 12 s each on 4 vCPUs (AMD EPYC), summing to 75 s.", "VASP, BEEF-vdW relaxation in a fixed cell for the elastic constants, 7 runs (20 atoms, 90 k-points): from 5.8 min (2 steps) to 34 min (7 steps) on 32 vCPUs, summing to 2.4 h.", "VASP, BEEF-vdW single point for the elastic constants (20 atoms, 90 k-points): 3.4 min on 32 vCPUs (AMD EPYC).", "Together these used 78 vCPU-hours."]}}